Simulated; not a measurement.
{"pair": "Mo–Lu", "atomic_numbers": [42, 71], "series": ["Short-range repulsion between Mo and another atom", "Short-range repulsion between Lu and another atom"], "about": "The energy of two neutral atoms as they're pushed together, over that of the separate atoms in the same method. It sets how an ion scatters and slows in plasma etching, sputtering and implantation. Each value is that of the lowest electronic state found with the nuclei at rest. A real collision can be too fast to stay in that state, and can eject electrons, and in a solid the neighbours change the last few eV.", "method": "All-electron calculations in PySCF, spin-unrestricted, with scalar relativity (spin-free X2C), Gaussian nuclei, density fitting and no spin–orbit coupling. The basis is Dyall's uncontracted all-electron triple-zeta one, to which we added even-tempered diffuse functions, and d and f functions in its gaps. It has no counterpoise correction. Of the functionals, r²SCAN is the main one, and only ωB97M-V has a term for dispersion.", "search": "At each distance r²SCAN searched the spins and the numbers of filled σ, π, δ and φ orbitals, in the like double-zeta basis, with real orbitals and the symmetry C2v. It moved one electron at a time, tried the neighbouring distances' configurations and orbitals, and tried opposite spins on the two atoms. The other methods ranked up to twelve of its configurations within 2 eV of its lowest, in that basis. Its own lowest few and each of theirs were then run in the triple-zeta basis, where each method gives its lowest. They all start from r²SCAN's orbitals, so they can miss a state that it puts higher or lacks, as where Hartree–Fock would part the two spins further, or slide into another of the same symmetry. No solution's stability was tested, so one may be a saddle point, and too high. For each free atom, up to eight within 2 eV were run in every method. A d-block atom was also run from every high-spin filling of its s and d orbitals, and of their hybrids. Under about 100 eV, Hartree–Fock then made a like search of its own for the pair, and gives the lower of its two results. MP2 and CCSD(T) weren't run on that search's states.", "correlated_methods": "CCSD(T) is unrestricted MP2 in the triple-zeta basis, plus the difference between CCSD(T) and MP2 in the double-zeta one, without its highest empty orbitals. For the pair it's the lowest over the configurations that are lowest in r²SCAN, ωB97M-V or MP2. A run with an amplitude over 0.6 has broken down, and isn't counted, for the pair or for an atom. CCSD(T) also needs the same Hartree–Fock determinant in both bases. So under 100 eV it isn't given where a jump in the difference between their MP2 correlation energies suggests otherwise, as at about 0.2% of points. MP2 and CCSD(T) correlate the outer 39 of the 113 electrons, and are given only at distances where a gap still lies between those and the rest. In MP2 tests of four heavy pairs that freeze shallow shells, that raised the repulsion by up to 4% at 20 to 110 eV, and by up to 16% at a few eV.", "formulas": "ZBL, Kr–C and Molière aren't calculations of this pair. They're the general screened Coulomb formulas that simulators of sputtering and implantation use, with the last two on Firsov's screening length, as in SDTrimSP's manual (Mutzke et al., report IPP 2019-02).", "numerical_checks": "A sample of 89 pairs was searched again, about twice as widely. Atoms with open d shells are the hardest to search, and there is one such atom in 39 of those pairs, and two in 14. Of the sample's 1845 distances, the second search was over 0.05 eV lower at 5 (at worst by 0.08 eV, for Mg–La at 2.2 Å, or 4% of its energy of 2.11 eV), and the first at 4 (at worst by 0.12 eV, for Br–Zr at 2 Å, or 7.1% of its energy of -1.67 eV). At 24 test geometries of 12 pairs, a much finer grid, exact integrals on the same density, and dropping fewer nearly dependent functions each moved r²SCAN's repulsion by at most 0.004 eV, and at most 0.7%.", "lab_check": "This sort of pair hasn't been checked against measurements, which we have only for pairs of noble gases. Pairs of noble gases missed our check against 26 curves of 14 pairs, which were fitted to the scattering of fast beams between 1954 and 1974, and mostly come from one review (Leonas, Sov. Phys. Usp. 15, 266 (1973)). At the middles of those curves, from 0.4 to 78 eV, r²SCAN's closest approach is off by a mean 5.4% (the mark was 5%, the signed mean is +3.7% and the worst 13%), CCSD(T)'s by 5.4% and the ZBL formula's by 9.7%. In its changes between pairs, of a mean 0.61 Å, r²SCAN is off by 21% (the mark was a third), with the right sign in 219 of the 222 over 0.1 Å.", "doubts": ["Some of these results are doubtful; see the notes after them."], "free_atoms_in_r²SCAN": {"Mo": {"spin": 6, "highest_filled_level_eV": -4.82}, "Lu": {"spin": 1, "highest_filled_level_eV": -2.62}}, "energies_eV": [{"distance_Å": 0.35, "r²SCAN": 10001.6, "LDA": 9981.7, "PBE0": 9995.9, "ωB97M-V": 10001.1, "Hartree–Fock": 10002.3, "ZBL": 11005.8, "Kr–C": 9924.1, "Molière": 11344.5}, {"distance_Å": 0.4, "r²SCAN": 6847.1, "LDA": 6829.6, "PBE0": 6843.1, "ωB97M-V": 6847.2, "Hartree–Fock": 6852.4, "MP2": 6850.5, "CCSD(T)": 6851.3, "ZBL": 7566.3, "Kr–C": 6758.9, "Molière": 8082.5}, {"distance_Å": 0.45, "r²SCAN": 4803.4, "LDA": 4788.9, "PBE0": 4800.2, "ωB97M-V": 4803.3, "Hartree–Fock": 4807.8, "MP2": 4805.1, "CCSD(T)": 4806.2, "ZBL": 5349.5, "Kr–C": 4728.5, "Molière": 5879.5}, {"distance_Å": 0.5, "r²SCAN": 3382.9, "LDA": 3371.3, "PBE0": 3380.3, "ωB97M-V": 3382.6, "Hartree–Fock": 3384.7, "MP2": 3381.4, "CCSD(T)": 3382.8, "ZBL": 3868.8, "Kr–C": 3382.3, "Molière": 4342.8}, {"distance_Å": 0.6, "r²SCAN": 1761.7, "LDA": 1753.9, "PBE0": 1760.5, "ωB97M-V": 1761.9, "Hartree–Fock": 1763.2, "MP2": 1757.5, "CCSD(T)": 1759.6, "ZBL": 2132.9, "Kr–C": 1824.4, "Molière": 2447.7}, {"distance_Å": 0.7, "r²SCAN": 994.3, "LDA": 988.0, "PBE0": 993.7, "ωB97M-V": 994.8, "Hartree–Fock": 997.7, "MP2": 990.2, "CCSD(T)": 992.9, "ZBL": 1239.6, "Kr–C": 1037.8, "Molière": 1422.1}, {"distance_Å": 0.8, "r²SCAN": 584.6, "LDA": 579.2, "PBE0": 584.4, "ωB97M-V": 585.3, "Hartree–Fock": 589.9, "MP2": 580.6, "CCSD(T)": 583.9, "ZBL": 749.3, "Kr–C": 613.2, "Molière": 844.0}, {"distance_Å": 0.9, "r²SCAN": 347.1, "LDA": 342.5, "PBE0": 347.4, "ωB97M-V": 348.2, "Hartree–Fock": 354.3, "MP2": 342.7, "CCSD(T)": 347.0, "ZBL": 467.4, "Kr–C": 372.4, "Molière": 509.0}, {"distance_Å": 1.0, "r²SCAN": 207.9, "LDA": 204.1, "PBE0": 208.4, "ωB97M-V": 209.0, "Hartree–Fock": 215.5, "MP2": 203.4, "CCSD(T)": 208.0, "ZBL": 299.3, "Kr–C": 230.8, "Molière": 310.8}, {"distance_Å": 1.1, "r²SCAN": 126.2, "LDA": 122.9, "PBE0": 126.8, "ωB97M-V": 127.3, "Hartree–Fock": 134.1, "MP2": 121.9, "CCSD(T)": 126.6, "ZBL": 196.1, "Kr–C": 145.2, "Molière": 191.7}, {"distance_Å": 1.2, "r²SCAN": 77.43, "LDA": 74.38, "PBE0": 78.1, "ωB97M-V": 78.48, "Hartree–Fock": 85.49, "MP2": 73.38, "CCSD(T)": 77.96, "ZBL": 131.2, "Kr–C": 92.41, "Molière": 119.2}, {"distance_Å": 1.3, "r²SCAN": 47.64, "LDA": 44.76, "PBE0": 48.29, "ωB97M-V": 48.58, "Hartree–Fock": 55.54, "MP2": 43.9, "CCSD(T)": 48.2, "ZBL": 89.4, "Kr–C": 59.34, "Molière": 74.68}, {"distance_Å": 1.4, "r²SCAN": 28.68, "LDA": 25.93, "PBE0": 29.26, "ωB97M-V": 29.49, "Hartree–Fock": 36.22, "MP2": 25.64, "CCSD(T)": 29.22, "ZBL": 61.98, "Kr–C": 38.38, "Molière": 47.05}, {"distance_Å": 1.5, "r²SCAN": 16.87, "LDA": 14.24, "PBE0": 17.37, "ωB97M-V": 17.56, "Hartree–Fock": 23.99, "MP2": 14.05, "CCSD(T)": 17.24, "ZBL": 43.64, "Kr–C": 24.97, "Molière": 29.8}, {"distance_Å": 1.6, "r²SCAN": 9.653, "LDA": 7.136, "PBE0": 10.07, "ωB97M-V": 10.23, "Hartree–Fock": 15.9, "MP2": 7.029, "CCSD(T)": 9.82, "ZBL": 31.16, "Kr–C": 16.33, "Molière": 18.96}, {"distance_Å": 1.8, "r²SCAN": 2.41, "LDA": 0.204, "PBE0": 2.657, "ωB97M-V": 2.873, "Hartree–Fock": 7.458, "MP2": 1.249, "CCSD(T)": 2.446, "ZBL": 16.46, "Kr–C": 7.067, "Molière": 7.757}, {"distance_Å": 2.0, "r²SCAN": -0.294, "LDA": -2.186, "PBE0": -0.07, "ωB97M-V": 0.142, "Hartree–Fock": 4.212, "MP2": -0.951, "CCSD(T)": -0.291, "ZBL": 9.039, "Kr–C": 3.099, "Molière": 3.214}, {"distance_Å": 2.2, "r²SCAN": -1.132, "LDA": -2.773, "PBE0": -0.919, "ωB97M-V": -0.689, "Hartree–Fock": 2.302, "MP2": -1.099, "CCSD(T)": -1.081, "ZBL": 5.112, "Kr–C": 1.373, "Molière": 1.345}], "closest_approach": {"about": "The turning point of a head-on collision with that energy in the centre-of-mass frame, by interpolating each method's energies.", "values": [{"energy_eV": 1, "distance_Å": {"r²SCAN": 1.878, "LDA": 1.762, "PBE0": 1.894, "ωB97M-V": 1.91, "MP2": 1.814, "CCSD(T)": 1.878, "ZBL": 2.813, "Kr–C": 2.278, "Molière": 2.269}, "formulas'_errors_in_%_of_r²SCAN's_distance": {"ZBL": 49.8, "Kr–C": 21.3, "Molière": 20.8}, "of_the_methods_but_Hartree–Fock": {"spread_in_%_of_r²SCAN's_distance": 7.9, "against_ZBL": "all stop the atoms closer together"}}, {"energy_eV": 3, "distance_Å": {"r²SCAN": 1.774, "LDA": 1.693, "PBE0": 1.785, "ωB97M-V": 1.794, "Hartree–Fock": 2.114, "MP2": 1.715, "CCSD(T)": 1.776, "ZBL": 2.394, "Kr–C": 2.008, "Molière": 2.016}, "formulas'_errors_in_%_of_r²SCAN's_distance": {"ZBL": 35.0, "Kr–C": 13.2, "Molière": 13.6}, "of_the_methods_but_Hartree–Fock": {"spread_in_%_of_r²SCAN's_distance": 5.7, "against_ZBL": "all stop the atoms closer together"}}, {"energy_eV": 10, "distance_Å": {"r²SCAN": 1.594, "LDA": 1.553, "PBE0": 1.601, "ωB97M-V": 1.604, "Hartree–Fock": 1.717, "MP2": 1.55, "CCSD(T)": 1.597, "ZBL": 1.966, "Kr–C": 1.717, "Molière": 1.743}, "formulas'_errors_in_%_of_r²SCAN's_distance": {"ZBL": 23.3, "Kr–C": 7.7, "Molière": 9.3}, "of_the_methods_but_Hartree–Fock": {"spread_in_%_of_r²SCAN's_distance": 3.4, "against_ZBL": "all stop the atoms closer together"}}, {"energy_eV": 30, "distance_Å": {"r²SCAN": 1.391, "LDA": 1.374, "PBE0": 1.395, "ωB97M-V": 1.397, "Hartree–Fock": 1.445, "MP2": 1.372, "CCSD(T)": 1.395, "ZBL": 1.611, "Kr–C": 1.457, "Molière": 1.499}, "formulas'_errors_in_%_of_r²SCAN's_distance": {"ZBL": 15.8, "Kr–C": 4.7, "Molière": 7.7}, "of_the_methods_but_Hartree–Fock": {"spread_in_%_of_r²SCAN's_distance": 1.8, "against_ZBL": "all stop the atoms closer together"}}, {"energy_eV": 100, "distance_Å": {"r²SCAN": 1.147, "LDA": 1.141, "PBE0": 1.149, "ωB97M-V": 1.15, "Hartree–Fock": 1.165, "MP2": 1.139, "CCSD(T)": 1.148, "ZBL": 1.27, "Kr–C": 1.182, "Molière": 1.237}, "formulas'_errors_in_%_of_r²SCAN's_distance": {"ZBL": 10.7, "Kr–C": 3.0, "Molière": 7.8}, "of_the_methods_but_Hartree–Fock": {"spread_in_%_of_r²SCAN's_distance": 0.9, "against_ZBL": "all stop the atoms closer together"}}, {"energy_eV": 300, "distance_Å": {"r²SCAN": 0.928, "LDA": 0.925, "PBE0": 0.928, "ωB97M-V": 0.929, "Hartree–Fock": 0.933, "MP2": 0.925, "CCSD(T)": 0.928, "ZBL": 0.999, "Kr–C": 0.945, "Molière": 1.007}, "formulas'_errors_in_%_of_r²SCAN's_distance": {"ZBL": 7.7, "Kr–C": 1.8, "Molière": 8.5}, "of_the_methods_but_Hartree–Fock": {"spread_in_%_of_r²SCAN's_distance": 0.4, "against_ZBL": "all stop the atoms closer together"}}, {"energy_eV": 1000, "distance_Å": {"r²SCAN": 0.699, "LDA": 0.698, "PBE0": 0.699, "ωB97M-V": 0.699, "Hartree–Fock": 0.7, "MP2": 0.698, "CCSD(T)": 0.699, "ZBL": 0.742, "Kr–C": 0.707, "Molière": 0.767}, "formulas'_errors_in_%_of_r²SCAN's_distance": {"ZBL": 6.1, "Kr–C": 1.1, "Molière": 9.8}, "of_the_methods_but_Hartree–Fock": {"spread_in_%_of_r²SCAN's_distance": 0.2, "against_ZBL": "all stop the atoms closer together"}}, {"energy_eV": 3000, "distance_Å": {"r²SCAN": 0.518, "LDA": 0.517, "PBE0": 0.517, "ωB97M-V": 0.518, "Hartree–Fock": 0.518, "MP2": 0.517, "CCSD(T)": 0.518, "ZBL": 0.541, "Kr–C": 0.519, "Molière": 0.564}, "formulas'_errors_in_%_of_r²SCAN's_distance": {"ZBL": 4.6, "Kr–C": 0.2, "Molière": 8.9}, "of_the_methods_but_Hartree–Fock": {"spread_in_%_of_r²SCAN's_distance": 0.1, "against_ZBL": "all stop the atoms closer together"}}]}, "momentum_transfer_cross_section": {"about": "The classical scattering integral of 1 − cos θ over the impact area, at that energy in the centre-of-mass frame, by our own quadrature. A calculated curve counts only where it's positive, so the pair's attraction is left out. The nuclear stopping is the energy that the moving atom loses to one at rest, integrated over the impact area, and so is that area times half its loss in a head-on collision. It's for the elements' mean masses, and leaves out electronic stopping.", "values": [{"energy_eV": 100, "area_Å²": {"r²SCAN": 4.69, "LDA": 4.63, "PBE0": 4.7, "ωB97M-V": 4.71, "MP2": 4.6, "CCSD(T)": 4.7, "ZBL": 5.83, "Kr–C": 4.98, "Molière": 5.38}, "formulas'_errors_in_%_of_r²SCAN's_area": {"ZBL": 24.5, "Kr–C": 6.2, "Molière": 14.9}, "nuclear_stopping": {"Mo on Lu": {"energy_in_the_laboratory_eV": 155, "eV_Å²": {"r²SCAN": 332.0, "ZBL": 413.0}}, "Lu on Mo": {"energy_in_the_laboratory_eV": 282, "eV_Å²": {"r²SCAN": 605.0, "ZBL": 753.0}}}}, {"energy_eV": 300, "area_Å²": {"r²SCAN": 3.13, "LDA": 3.11, "PBE0": 3.13, "ωB97M-V": 3.14, "MP2": 3.11, "CCSD(T)": 3.13, "ZBL": 3.68, "Kr–C": 3.26, "Molière": 3.66}, "formulas'_errors_in_%_of_r²SCAN's_area": {"ZBL": 17.4, "Kr–C": 4.2, "Molière": 16.8}, "nuclear_stopping": {"Mo on Lu": {"energy_in_the_laboratory_eV": 465, "eV_Å²": {"r²SCAN": 665.0, "ZBL": 781.0}}, "Lu on Mo": {"energy_in_the_laboratory_eV": 847, "eV_Å²": {"r²SCAN": 1210.0, "ZBL": 1420.0}}}}, {"energy_eV": 1000, "area_Å²": {"r²SCAN": 1.85, "LDA": 1.84, "PBE0": 1.85, "ωB97M-V": 1.85, "MP2": 1.85, "CCSD(T)": 1.85, "ZBL": 2.09, "Kr–C": 1.89, "Molière": 2.2}, "formulas'_errors_in_%_of_r²SCAN's_area": {"ZBL": 12.8, "Kr–C": 2.2, "Molière": 19.1}, "nuclear_stopping": {"Mo on Lu": {"energy_in_the_laboratory_eV": 1548, "eV_Å²": {"r²SCAN": 1310.0, "ZBL": 1480.0}}, "Lu on Mo": {"energy_in_the_laboratory_eV": 2824, "eV_Å²": {"r²SCAN": 2390.0, "ZBL": 2700.0}}}}, {"energy_eV": 3000, "area_Å²": {"r²SCAN": 1.04, "LDA": 1.04, "PBE0": 1.04, "ωB97M-V": 1.04, "MP2": 1.04, "CCSD(T)": 1.04, "ZBL": 1.15, "Kr–C": 1.06, "Molière": 1.25}, "formulas'_errors_in_%_of_r²SCAN's_area": {"ZBL": 11.0, "Kr–C": 1.5, "Molière": 20.5}, "nuclear_stopping": {"Mo on Lu": {"energy_in_the_laboratory_eV": 4645, "eV_Å²": {"r²SCAN": 2210.0, "ZBL": 2450.0}}, "Lu on Mo": {"energy_in_the_laboratory_eV": 8471, "eV_Å²": {"r²SCAN": 4030.0, "ZBL": 4470.0}}}}]}, "electronic_states": {"about": "In r²SCAN. The screening is the energy as a share of the bare nuclei's repulsion. The spin is the excess of electrons with one spin over those with the other, or 2S. Where S² is well over S(S + 1), the determinant mixes several spin states, and its spin needn't be the true ground state's. Other methods' spins are given where their lowest configuration's differs. A dipole is positive if the second atom's end is. The next configuration's energy is over the lowest's, and is given only where one that was run lies within 1 eV. It has to differ in its numbers of σ, π, δ or φ electrons, or of doubly filled orbitals.", "values": [{"distance_Å": 0.35, "screening": 0.0815, "electrons": "41 σ, 46 π, 22 δ, 4 φ", "spin": 5, "S²": 8.76, "highest_filled_level_eV": -3.96, "dipole_D": 2.04, "spin_in_other_methods": {"LDA": 3}, "next_configuration_eV": 0.1, "starts_tried": 23}, {"distance_Å": 0.4, "screening": 0.0638, "electrons": "40 σ, 48 π, 21 δ, 4 φ", "spin": 1, "S²": 0.76, "highest_filled_level_eV": -2.74, "dipole_D": 0.52, "next_configuration_eV": 0.88, "starts_tried": 9}, {"distance_Å": 0.45, "screening": 0.0503, "electrons": "41 σ, 48 π, 20 δ, 4 φ", "spin": 1, "S²": 0.75, "highest_filled_level_eV": -3.9, "dipole_D": -1.55, "starts_tried": 8}, {"distance_Å": 0.5, "screening": 0.0394, "electrons": "41 σ, 48 π, 20 δ, 4 φ", "spin": 1, "S²": 0.76, "highest_filled_level_eV": -4.88, "dipole_D": -0.23, "starts_tried": 6}, {"distance_Å": 0.6, "screening": 0.0246, "electrons": "41 σ, 48 π, 20 δ, 4 φ", "spin": 1, "S²": 0.76, "highest_filled_level_eV": -4.92, "dipole_D": 0.37, "starts_tried": 6}, {"distance_Å": 0.7, "screening": 0.0162, "electrons": "41 σ, 48 π, 20 δ, 4 φ", "spin": 1, "S²": 0.75, "highest_filled_level_eV": -5.25, "dipole_D": 0.34, "starts_tried": 6}, {"distance_Å": 0.8, "screening": 0.0109, "electrons": "41 σ, 48 π, 20 δ, 4 φ", "spin": 1, "S²": 0.75, "highest_filled_level_eV": -5.58, "dipole_D": -0.29, "next_configuration_eV": 0.72, "starts_tried": 6}, {"distance_Å": 0.9, "screening": 0.00728, "electrons": "42 σ, 47 π, 20 δ, 4 φ", "spin": 1, "S²": 0.75, "highest_filled_level_eV": -4.6, "dipole_D": -0.19, "starts_tried": 8}, {"distance_Å": 1.0, "screening": 0.00484, "electrons": "42 σ, 47 π, 20 δ, 4 φ", "spin": 1, "S²": 0.75, "highest_filled_level_eV": -4.13, "dipole_D": -0.5, "starts_tried": 11}, {"distance_Å": 1.1, "screening": 0.00323, "electrons": "42 σ, 47 π, 20 δ, 4 φ", "spin": 1, "S²": 0.75, "highest_filled_level_eV": -3.89, "dipole_D": -0.53, "starts_tried": 13}, {"distance_Å": 1.2, "screening": 0.00216, "electrons": "42 σ, 47 π, 20 δ, 4 φ", "spin": 1, "S²": 0.76, "highest_filled_level_eV": -3.79, "dipole_D": -0.34, "next_configuration_eV": 0.68, "starts_tried": 14}, {"distance_Å": 1.3, "screening": 0.00144, "electrons": "42 σ, 48 π, 19 δ, 4 φ", "spin": 1, "S²": 0.75, "highest_filled_level_eV": -3.73, "dipole_D": -0.13, "next_configuration_eV": 0.02, "starts_tried": 19}, {"distance_Å": 1.4, "screening": 0.000935, "electrons": "42 σ, 48 π, 19 δ, 4 φ", "spin": 1, "S²": 0.75, "highest_filled_level_eV": -3.52, "dipole_D": 0.28, "next_configuration_eV": 0.59, "starts_tried": 14}, {"distance_Å": 1.5, "screening": 0.000589, "electrons": "42 σ, 48 π, 19 δ, 4 φ", "spin": 1, "S²": 0.76, "highest_filled_level_eV": -3.11, "dipole_D": 0.71, "starts_tried": 14}, {"distance_Å": 1.6, "screening": 0.00036, "electrons": "42 σ, 48 π, 19 δ, 4 φ", "spin": 1, "S²": 0.76, "highest_filled_level_eV": -2.84, "dipole_D": 1.12, "spin_in_other_methods": {"Hartree–Fock": 3}, "next_configuration_eV": 0.48, "starts_tried": 16}, {"distance_Å": 1.8, "screening": 0.000101, "electrons": "43 σ, 48 π, 18 δ, 4 φ", "spin": 3, "S²": 3.79, "highest_filled_level_eV": -3.71, "dipole_D": 0.4, "next_configuration_eV": 0.65, "starts_tried": 19}, {"distance_Å": 2.0, "screening": -1.37e-05, "electrons": "43 σ, 48 π, 18 δ, 4 φ", "spin": 3, "S²": 3.88, "highest_filled_level_eV": -4.07, "dipole_D": 0.54, "next_configuration_eV": 0.87, "starts_tried": 23}, {"distance_Å": 2.2, "screening": -5.8e-05, "electrons": "43 σ, 48 π, 18 δ, 4 φ", "spin": 3, "S²": 3.97, "highest_filled_level_eV": -3.54, "dipole_D": 0.59, "spin_in_other_methods": {"Hartree–Fock": 5}, "next_configuration_eV": 0.55, "starts_tried": 17}]}, "convergence_with_the_basis": [{"distance_Å": 0.5, "r²SCAN_eV": {"double_zeta": 3408.3, "triple_zeta": 3382.9, "quadruple_zeta": 3376.5}, "triple_over_quadruple_in_%": 0.2}, {"distance_Å": 0.9, "r²SCAN_eV": {"double_zeta": 350.9, "triple_zeta": 347.1, "quadruple_zeta": 344.7}, "triple_over_quadruple_in_%": 0.7}, {"distance_Å": 1.4, "r²SCAN_eV": {"double_zeta": 28.78, "triple_zeta": 28.68, "quadruple_zeta": 28.33}, "triple_over_quadruple_in_%": 1.3}, {"distance_Å": 1.8, "r²SCAN_eV": {"double_zeta": 2.403, "triple_zeta": 2.41, "quadruple_zeta": 2.381}, "triple_over_quadruple_in_%": 1.2}], "against_VASP": {"about": "How close VASP's PAW files can come. These are other runs than those above: r²SCAN without spin and with Fermi smearing of 0.3 eV, for the pair and its atoms, so that both codes treat spin and occupations alike. The values are free energies. VASP had its PBE-made files, a cubic box of 11 Å and the stated cutoff. Its error is against PySCF with all electrons, and includes those of its frozen cores, its overlapping spheres, its cutoff and its box, and that of PySCF's basis. The box's reached 3.5% in tests with Cs, at 3 eV. VASP's error is given as a percentage only where the all-electron repulsion is over 3 eV. A null is a run that didn't converge or finish, as VASP's may not where its spheres overlap far.", "values": [{"distance_Å": 1.1, "all_electrons_eV": 122.4, "VASP_eV": {"Mo and Lu_3 at 400 eV": 59.65, "Mo_pv and Lu at 400 eV": 151.0, "Mo_sv_GW and Lu at 900 eV": 181.0}, "error_in_%": {"Mo and Lu_3 at 400 eV": -51.3, "Mo_pv and Lu at 400 eV": 23.4, "Mo_sv_GW and Lu at 900 eV": 47.9}}, {"distance_Å": 1.2, "all_electrons_eV": 73.55, "VASP_eV": {"Mo and Lu_3 at 400 eV": 37.53, "Mo_pv and Lu at 400 eV": 89.47, "Mo_sv_GW and Lu at 900 eV": 110.6}, "error_in_%": {"Mo and Lu_3 at 400 eV": -49.0, "Mo_pv and Lu at 400 eV": 21.6, "Mo_sv_GW and Lu at 900 eV": 50.3}}, {"distance_Å": 1.3, "all_electrons_eV": 43.58, "VASP_eV": {"Mo and Lu_3 at 400 eV": 22.76, "Mo_pv and Lu at 400 eV": 51.24, "Mo_sv_GW and Lu at 900 eV": 64.76}, "error_in_%": {"Mo and Lu_3 at 400 eV": -47.8, "Mo_pv and Lu at 400 eV": 17.6, "Mo_sv_GW and Lu at 900 eV": 48.6}}, {"distance_Å": 1.4, "all_electrons_eV": 24.82, "VASP_eV": {"Mo and Lu_3 at 400 eV": 12.86, "Mo_pv and Lu at 400 eV": 28.26, "Mo_sv_GW and Lu at 900 eV": 35.94}, "error_in_%": {"Mo and Lu_3 at 400 eV": -48.2, "Mo_pv and Lu at 400 eV": 13.8, "Mo_sv_GW and Lu at 900 eV": 44.8}}, {"distance_Å": 1.5, "all_electrons_eV": 13.09, "VASP_eV": {"Mo and Lu_3 at 400 eV": 6.311, "Mo_pv and Lu at 400 eV": 14.82, "Mo_sv_GW and Lu at 900 eV": 18.59}, "error_in_%": {"Mo and Lu_3 at 400 eV": -51.8, "Mo_pv and Lu at 400 eV": 13.2, "Mo_sv_GW and Lu at 900 eV": 42.0}}, {"distance_Å": 1.6, "all_electrons_eV": 5.863, "VASP_eV": {"Mo and Lu_3 at 400 eV": 2.107, "Mo_pv and Lu at 400 eV": 7.055, "Mo_sv_GW and Lu at 900 eV": 8.582}, "error_in_%": {"Mo and Lu_3 at 400 eV": -64.1, "Mo_pv and Lu at 400 eV": 20.3, "Mo_sv_GW and Lu at 900 eV": 46.4}}, {"distance_Å": 1.8, "all_electrons_eV": -1.054, "VASP_eV": {"Mo and Lu_3 at 400 eV": -2.12, "Mo_pv and Lu at 400 eV": -0.207, "Mo_sv_GW and Lu at 900 eV": -0.305}}, {"distance_Å": 2.0, "all_electrons_eV": -3.371, "VASP_eV": {"Mo and Lu_3 at 400 eV": -3.68, "Mo_pv and Lu at 400 eV": -2.974, "Mo_sv_GW and Lu at 900 eV": -3.141}}, {"distance_Å": 2.2, "all_electrons_eV": -4.045, "VASP_eV": {"Mo and Lu_3 at 400 eV": -4.164, "Mo_pv and Lu at 400 eV": -3.92, "Mo_sv_GW and Lu at 900 eV": -3.966}}, {"distance_Å": 2.4, "all_electrons_eV": -3.983, "VASP_eV": {"Mo and Lu_3 at 400 eV": -4.024, "Mo_pv and Lu at 400 eV": -3.927, "Mo_sv_GW and Lu at 900 eV": -3.945}}]}, "notes_on_the_results": {"doubts": ["At 1.8, 2 Å a coupled-cluster amplitude is over 0.25, so one determinant describes the pair poorly, and MP2 and CCSD(T) are less sure there.", "At 1.4, 1.5, 1.6 Å MP2 is over 1.5 eV and over 10% from CCSD(T), so its second order isn't enough there."]}, "run_times": ["a free atom's levels in PySCF, in r²SCAN and then Hartree–Fock, to choose its frozen core, 2 runs (1 atoms): 10 to 18 s each on 16 vCPUs (AMD EPYC).", "all-electron runs of a free atom in PySCF: a search of its configurations in r²SCAN, and then LDA, PBE0, ωB97M-V, Hartree–Fock, MP2 and CCSD(T), 2 runs (1 atoms): 193 to 209 s each on 16 vCPUs (AMD EPYC).", "all-electron runs of the pair at each distance in PySCF: a search of its configurations in r²SCAN, and then LDA, PBE0, ωB97M-V, Hartree–Fock, MP2 and CCSD(T) (2 atoms): 20,828 s on 32 vCPUs (AMD EPYC).", "a search of the pair's configurations, in all-electron Hartree–Fock in PySCF (2 atoms): 7,401 s on 32 vCPUs (Intel Xeon).", "all-electron runs of a free atom in PySCF, from each high-spin filling of its s and d orbitals: r²SCAN, LDA, PBE0, ωB97M-V, Hartree–Fock, MP2 and CCSD(T), 2 runs (1 atoms): 227 to 280 s each on 16 vCPUs (AMD EPYC).", "all-electron r²SCAN single points without spin in PySCF, of the pair and its atoms (2 atoms): 488 s on 16 vCPUs (AMD EPYC)."]}